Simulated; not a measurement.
{"material": "amorphous SiO₂/largely crystalline HfO₂ with an oxide layer of 75% Tb and 25% Ca", "family": "dipole layers between amorphous silica and largely crystalline hafnia", "design": {"dopant": "Tb", "codopant": "Ca", "share": 25}, "added_cations_1e14_per_cm2": {"Ca": 1.81, "Tb": 5.44}, "method": "Learned potentials made this structure. NEP89 quenched the two films, and PET-MAD relaxed them, and then, with every mass set to 25 u, melted the middle of the stack at 5000 K, held it at 3200 K for 4.5 ps, cooled it to 1400 K in 9 ps and then to 100 K, and relaxed it. r²SCAN in our DFT code at 500 eV (PAW, Γ point, dipole correction) then relaxed it for up to 12 steps, towards 0.12 eV/Å. Atoms tagged 0 stayed where the potentials put them, and those tagged 2 moved as one body. The undoped stacks' and crystalline oxides' values were calculated beforehand in our DFT code, with the same PAW files. A threshold shift is the vacuum step of a blank, which is the same stack with a layer of HfO₂, less this stack's. The learned potential is poor for open 4f shells, so it melted Y in place of Tb, and only the DFT relaxation tells the two apart. There Tb is trivalent, with its 4f electrons held in the core, so their levels are left out of the gap.", "check_against_measurements": "This method missed its check: for six elements, differences between mean shifts were 0.32 V off, where 0.25 was allowed and predicting no change gives 0.44. That supports a large change's direction, and not its size. The other quantities are unchecked. No measured shift was compared for Ca. No measured shift was compared for Tb.", "limits": "There is no silicon channel, gate metal or fixed charge, and the layer was put at the interface by hand. The potentials have no explicit long-range electrostatics. PET-MAD's energies favour large dipoles more than r²SCAN's do, so it probably exaggerates differences between layers. The slab's free faces can set its gap. The melt's height is fixed by an assumed volume for each oxide, which the added thickness mostly repeats.", "note": "This is one small glass. Its step scatters from glass to glass by 0.6 to 1.2 V, depending on the layer, so only the mean of many is a prediction. A state's shares are as our DFT code divides it among the atoms, and another division would give other shares.", "caution": "Some of these results are doubtful; see the notes after them.", "zero_of_the_shifts": "The blank only adds HfO₂ to HfO₂, which should shift nothing, yet its vacuum step lies 0.26 ± 0.05 V from that of the stack with no layer, for an unknown cause. So the zero of these shifts is unsure by about that much, and those from the blank were mostly more negative than the measured ones.", "threshold_shift_of_all_cells_V": {"mean": -0.544, "standard_error": 0.074, "cells": 127, "mean_from_the_stack_with_no_layer": -0.282}, "r2SCAN": {"vacuum_step_hafnia_less_silica_eV": -0.831, "slab_gap_eV": 4.147, "highest_filled_state_shares": {"Si": 0.0, "O": 0.95, "Hf": 0.04, "Ca": 0.0, "Tb": 0.0}, "lowest_empty_state_shares": {"Si": 0.06, "O": 0.57, "Hf": 0.07, "Ca": 0.02, "Tb": 0.28}, "threshold_shift_V": -0.677, "largest_force_left_eV_per_angstrom": 0.11, "dopants": {"Ca": {"effective_coordination_number": 5.65, "oxygen_bond_angstrom": 2.337, "share_of_its_oxygens_on_Si": 0.42, "share_of_its_oxygens_on_Hf": 0.75}, "Tb": {"effective_coordination_number": 5.0, "oxygen_bond_angstrom": 2.282, "share_of_its_oxygens_on_Si": 0.5, "share_of_its_oxygens_on_Hf": 0.55}}, "Si_O_Si_bridges": 42, "oxygens_on_one_Si": 12, "O_O_bonds": 0}, "structure_from_the_learned_potentials": {"cell_angstrom": [10.5, 10.5, 29.0], "elements": "Si O O O O O O Si O Si O O Si O Si Si O O O O O O O Si O Si Si Si O Si O O Si O Si O O O Si Si O O O O O O Si Si O O O O O O Si Si O O O O O Si Si O O O O Si O Si O Si O Hf Hf O Hf Hf Hf O O Hf Hf O O Hf Hf O Hf O O O O O O O Hf O Hf Hf O O O Hf O O O O O O Hf O O Hf O O O Hf O O O Hf O O O Hf O Hf O O O O O O O Hf Hf O Hf Hf O O O O Ca Tb O O Tb Tb Tb O O O O O Tb O Ca O O Tb O", "tags": "0001010101010001011001101010100111000001011010011110001100101100101111101222212122212212112121222111122122112211111112222221122111212121122121111111111111111111111", "positions_angstrom": [[4.192, 7.309, 6.221], [10.113, 2.678, 6.897], [5.676, 0.878, 5.099], [3.95, 4.913, 12.164], [7.445, 2.252, 6.605], [0.981, 7.976, 16.428], [2.158, 2.069, 6.376], [5.521, 9.825, 11.023], [2.629, 6.923, 5.994], [1.018, 2.623, 12.302], [1.363, 6.406, 8.322], [2.286, 5.871, 10.533], [7.486, 5.762, 8.556], [6.693, 7.176, 8.442], [5.198, 10.013, 5.918], [8.141, 0.316, 9.753], [8.448, 8.192, 6.355], [7.683, 5.305, 10.06], [6.65, 6.38, 12.315], [10.499, 6.681, 5.954], [5.989, 3.708, 5.231], [3.956, 3.1, 10.162], [0.946, 8.259, 10.176], [3.377, 1.341, 7.171], [6.276, 7.724, 14.586], [1.363, 6.176, 6.694], [9.608, 0.614, 12.561], [5.959, 2.256, 5.982], [4.194, 0.011, 11.584], [1.162, 3.162, 7.057], [6.44, 9.789, 6.94], [8.706, 4.716, 12.383], [1.099, 6.719, 9.864], [9.102, 10.487, 11.09], [8.837, 1.728, 7.202], [5.156, 6.067, 5.862], [8.263, 9.516, 8.758], [6.666, 4.734, 7.602], [5.213, 7.354, 9.059], [10.209, 5.34, 12.272], [4.788, 8.552, 5.315], [4.168, 1.202, 14.882], [4.772, 6.25, 10.137], [4.737, 2.256, 7.082], [6.636, 0.402, 10.368], [1.644, 3.34, 8.613], [6.424, 5.077, 6.008], [4.591, 2.67, 14.354], [4.361, 2.498, 12.743], [1.696, 2.052, 13.669], [0.914, 4.24, 12.401], [8.926, 6.031, 7.872], [8.643, 1.626, 8.81], [3.774, 10.405, 6.588], [4.656, 3.561, 11.565], [7.288, 5.091, 11.606], [4.245, 7.67, 7.819], [7.83, 5.786, 5.507], [5.214, 8.762, 9.854], [1.404, 4.589, 6.371], [0.118, 6.431, 13.427], [6.889, 7.838, 13.103], [8.938, 6.659, 6.362], [8.978, 0.225, 6.59], [9.984, 2.154, 12.209], [2.813, 1.052, 8.669], [10.297, 6.118, 10.822], [2.569, 2.395, 9.611], [1.777, 2.058, 10.995], [3.624, 6.302, 11.319], [6.175, 9.034, 12.276], [8.029, 9.513, 7.147], [5.171, 8.166, 17.215], [9.518, 1.452, 23.474], [4.271, 9.285, 22.373], [0.772, 7.846, 23.898], [6.019, 1.45, 23.475], [1.374, 2.762, 15.642], [9.518, 6.701, 23.473], [4.602, 6.848, 19.879], [2.52, 8.168, 22.081], [7.768, 9.288, 22.376], [2.52, 6.698, 23.47], [4.165, 4.187, 20.239], [0.766, 5.405, 23.84], [0.77, 4.034, 22.372], [0.365, 8.018, 18.481], [7.764, 5.408, 23.846], [2.524, 3.054, 19.413], [0.78, 9.492, 20.18], [7.77, 2.6, 23.9], [3.468, 9.199, 14.968], [6.02, 2.92, 22.085], [0.434, 10.182, 12.918], [7.771, 7.849, 23.901], [4.269, 7.846, 23.899], [7.768, 4.038, 22.374], [9.749, 9.798, 18.1], [5.815, 8.394, 19.17], [6.351, 0.814, 19.933], [7.36, 9.48, 20.22], [2.52, 2.918, 22.079], [4.267, 2.597, 23.899], [2.753, 10.363, 19.459], [7.765, 0.158, 23.849], [9.508, 0.199, 21.889], [2.586, 5.1, 18.422], [7.017, 6.787, 18.797], [0.772, 2.596, 23.898], [2.515, 0.194, 21.888], [2.596, 6.308, 19.985], [9.999, 6.298, 17.792], [3.436, 6.347, 15.93], [3.004, 8.249, 16.615], [8.147, 1.515, 19.611], [6.255, 3.835, 11.558], [1.169, 1.417, 19.376], [0.77, 9.284, 22.372], [9.518, 8.172, 22.085], [6.015, 0.197, 21.889], [0.766, 0.155, 23.842], [4.269, 4.035, 22.372], [2.516, 5.444, 21.887], [4.362, 9.432, 20.284], [2.557, 2.869, 17.311], [6.02, 6.698, 23.474], [6.014, 5.447, 21.887], [3.712, 4.65, 16.847], [3.927, 1.528, 19.666], [10.176, 1.824, 15.92], [4.27, 0.155, 23.844], [0.996, 4.019, 20.275], [6.02, 8.171, 22.085], [5.922, 10.375, 18.318], [9.507, 5.448, 21.888], [5.952, 5.232, 19.656], [9.884, 0.505, 19.71], [9.519, 2.922, 22.085], [2.52, 1.449, 23.472], [9.952, 6.254, 15.82], [4.269, 5.404, 23.843], [2.423, 8.015, 18.687], [7.568, 4.264, 20.229], [0.666, 6.805, 20.056], [9.599, 5.125, 19.653], [6.799, 6.624, 16.373], [0.884, 4.63, 15.517], [7.336, 0.706, 16.079], [5.272, 10.304, 16.233], [2.977, 10.467, 13.286], [8.077, 2.565, 15.138], [8.46, 8.155, 13.013], [8.623, 0.7, 13.816], [8.394, 5.032, 15.722], [8.676, 7.846, 16.0], [3.473, 3.74, 14.963], [9.096, 10.027, 15.877], [6.047, 3.15, 14.774], [2.501, 5.761, 13.92], [3.283, 7.39, 12.417], [3.184, 10.166, 17.522], [10.253, 8.323, 11.95], [5.51, 4.816, 17.617]]}, "structure_after_r2SCAN": {"cell_angstrom": [10.5, 10.5, 29.0], "elements": "Si O O O O O O Si O Si O O Si O Si Si O O O O O O O Si O Si Si Si O Si O O Si O Si O O O Si Si O O O O O O Si Si O O O O O O Si Si O O O O O Si Si O O O O Si O Si O Si O Hf Hf O Hf Hf Hf O O Hf Hf O O Hf Hf O Hf O O O O O O O Hf O Hf Hf O O O Hf O O O O O O Hf O O Hf O O O Hf O O O Hf O O O Hf O Hf O O O O O O O Hf Hf O Hf Hf O O O O Ca Tb O O Tb Tb Tb O O O O O Tb O Ca O O Tb O", "tags": "0001010101010001011001101010100111000001011010011110001100101100101111101222212122212212112121222111122122112211111112222221122111212121122121111111111111111111111", "positions_angstrom": [[4.192, 7.309, 6.221], [10.113, 2.678, 6.897], [5.676, 0.878, 5.099], [3.955, 4.942, 12.182], [7.445, 2.252, 6.605], [0.885, 7.446, 16.191], [2.158, 2.069, 6.376], [5.6, 9.808, 10.957], [2.629, 6.923, 5.994], [1.054, 2.397, 12.24], [1.363, 6.406, 8.322], [2.289, 5.761, 10.483], [7.486, 5.762, 8.556], [6.693, 7.176, 8.442], [5.198, 10.013, 5.918], [8.163, 0.308, 9.738], [8.448, 8.192, 6.355], [7.662, 5.352, 10.074], [6.875, 6.339, 12.473], [10.499, 6.681, 5.954], [5.989, 3.708, 5.231], [3.923, 3.175, 10.118], [0.884, 8.14, 10.232], [3.377, 1.341, 7.171], [6.259, 7.901, 14.587], [1.363, 6.176, 6.694], [9.572, 0.463, 12.484], [5.959, 2.256, 5.982], [4.265, -0.083, 11.554], [1.162, 3.162, 7.057], [6.44, 9.789, 6.94], [8.72, 4.478, 12.272], [1.075, 6.616, 9.862], [9.124, 10.38, 11.01], [8.837, 1.728, 7.202], [5.156, 6.067, 5.862], [8.263, 9.516, 8.758], [6.666, 4.734, 7.602], [5.213, 7.354, 9.059], [10.217, 5.074, 12.171], [4.788, 8.552, 5.315], [4.187, 0.77, 14.586], [4.766, 6.33, 10.213], [4.737, 2.256, 7.082], [6.667, 0.436, 10.357], [1.644, 3.34, 8.613], [6.424, 5.077, 6.008], [4.544, 2.3, 14.207], [4.312, 2.429, 12.6], [1.714, 1.738, 13.554], [0.962, 4.026, 12.32], [8.926, 6.031, 7.872], [8.643, 1.626, 8.81], [3.774, 10.405, 6.588], [4.625, 3.572, 11.539], [7.318, 5.039, 11.616], [4.245, 7.67, 7.819], [7.83, 5.786, 5.507], [5.26, 8.805, 9.754], [1.404, 4.589, 6.371], [0.044, 6.142, 13.372], [6.981, 7.876, 13.143], [8.938, 6.659, 6.362], [8.978, 0.225, 6.59], [10.012, 1.986, 12.148], [2.813, 1.052, 8.669], [10.309, 5.915, 10.766], [2.578, 2.393, 9.589], [1.799, 1.907, 10.913], [3.548, 6.297, 11.318], [6.33, 8.927, 12.114], [8.029, 9.513, 7.147], [5.017, 7.648, 17.022], [9.404, 0.888, 23.19], [4.156, 8.721, 22.089], [0.658, 7.282, 23.613], [5.905, 0.886, 23.19], [1.299, 2.326, 15.516], [9.404, 6.137, 23.189], [4.52, 6.329, 19.662], [2.406, 7.604, 21.796], [7.654, 8.724, 22.092], [2.406, 6.134, 23.186], [4.136, 3.593, 19.97], [0.652, 4.841, 23.555], [0.655, 3.47, 22.087], [0.231, 7.533, 18.242], [7.65, 4.844, 23.562], [2.421, 2.536, 19.236], [0.622, 8.964, 19.92], [7.656, 2.036, 23.616], [3.362, 8.751, 14.783], [5.906, 2.356, 21.801], [0.37, 10.014, 12.919], [7.657, 7.285, 23.616], [4.155, 7.282, 23.615], [7.654, 3.474, 22.09], [9.649, 9.292, 17.808], [5.72, 7.889, 18.949], [6.208, 0.307, 19.661], [7.259, 8.945, 19.953], [2.406, 2.354, 21.795], [4.153, 2.033, 23.614], [2.623, 9.856, 19.21], [7.65, -0.406, 23.565], [9.393, -0.366, 21.605], [2.483, 4.649, 18.292], [6.914, 6.279, 18.501], [0.658, 2.032, 23.614], [2.401, -0.37, 21.604], [2.481, 5.924, 19.789], [9.91, 5.785, 17.602], [3.395, 5.899, 15.776], [2.902, 7.824, 16.432], [8.016, 0.985, 19.335], [6.215, 3.866, 11.531], [1.068, 0.875, 19.131], [0.656, 8.72, 22.088], [9.404, 7.608, 21.801], [5.901, -0.367, 21.604], [0.652, -0.409, 23.557], [4.155, 3.471, 22.088], [2.402, 4.88, 21.603], [4.241, 8.896, 20.014], [2.468, 2.423, 17.162], [5.906, 6.134, 23.189], [5.899, 4.883, 21.603], [3.618, 4.211, 16.723], [3.828, 0.986, 19.447], [10.138, 1.373, 15.8], [4.156, -0.409, 23.56], [0.821, 3.426, 20.016], [5.906, 7.607, 21.801], [5.811, 9.846, 18.056], [9.393, 4.884, 21.604], [5.847, 4.709, 19.408], [9.758, -0.015, 19.422], [9.405, 2.358, 21.801], [2.406, 0.884, 23.187], [9.837, 5.764, 15.661], [4.155, 4.84, 23.559], [2.297, 7.576, 18.478], [7.456, 3.723, 19.946], [0.546, 6.314, 19.827], [9.491, 4.589, 19.399], [6.666, 6.179, 16.202], [0.795, 4.189, 15.325], [7.3, 0.213, 15.917], [5.293, 9.731, 15.901], [2.919, 10.04, 13.123], [7.995, 2.17, 15.152], [8.548, 8.285, 13.261], [8.514, 0.561, 13.655], [8.276, 4.551, 15.568], [8.549, 7.306, 15.86], [3.403, 3.307, 14.869], [8.994, 9.514, 15.517], [5.984, 2.78, 14.666], [2.385, 5.411, 13.871], [3.039, 7.395, 12.352], [3.043, 9.714, 17.279], [10.365, 8.076, 12.105], [5.441, 4.321, 17.38]]}, "notes_on_the_results": {"known_limit": "Where our DFT code holds a lanthanide's 4f shell in the core, it uses pslibrary's PAW files with an added f projector. That projector was set by agreement with VASP, so a repeat in VASP isn't wholly independent. "}, "run_times": ["melt and quench of 2 cells with the learned potential PET-MAD, 64 runs (163 atoms): 2,043 to 5,479 s each on 4 vCPUs (AMD EPYC, Intel Xeon).", "r²SCAN relaxation in our DFT code, 127 runs (163 atoms): 131 to 1,026 s each on 16 vCPUs (AMD EPYC, Intel Xeon).", "HSE06 single point in our DFT code, 4 runs (163 atoms): 568 to 912 s each on 16 vCPUs (AMD EPYC, Intel Xeon)."]}